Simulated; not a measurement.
{"formula": "SrGa2Se2S2", "space_group": "Cccm", "property": "effective masses", "method": {"name": "r²SCAN+rVV10 without spin–orbit coupling or phonons, as the bare bands' conductivity masses, averaged over each edge's carriers at 300 K", "program": "The DFT code and BoltzTraP2 26.3.1", "known_error": "In our tests against HSE06 with spin–orbit coupling, r²SCAN's mean masses were 8% off for the electrons of 12 semiconductors and 13% off for the holes of nine, which were mostly too light."}, "notes": ["A carrier's mass is the harmonic mean over directions.", "The distance to the next band is the least at one k-point, among the states within 0.1 eV of the edge.", "Coordinates of k are in the reciprocal axes of the conventional cell.", "The remaining notes are on the crystal's structure and ground state.", "The gap in r²SCAN+rVV10 is typically 20 to 30% too narrow, by our tests."], "structure": {"cell": {"a": 6.145, "b": 10.638, "c": 10.711}, "sites": [["Sr", "4a", 0, 0, 0.25], ["Ga", "8l", 0.0061, 0.2637, 0], ["Se", "8k", 0.25, 0.25, 0.3296], ["S", "8l", 0.2292, 0.0873, 0]], "relaxed_in": "r²SCAN+rVV10", "starting_structure": "a calculated one, made by putting other elements into a structure from the Materials Project or the Crystallography Open Database and relaxing it with the learned potential PET-OMat"}, "values": {"electron_mass_mₑ": 0.44, "electron_masses_by_direction_mₑ": {"along c": 0.37, "along a": 0.38, "along b": 0.66}, "electron_density_of_states_mass_mₑ": 0.44, "effective_density_of_conduction_states_at_300_K_per_cm3": 7.3e+18, "conduction_bottom_at": "zone-boundary point k = (0, 1, 0)", "distance_to_the_next_conduction_band_eV": 0.96, "hole_mass_mₑ": 0.84, "hole_masses_by_direction_mₑ": {"along c": 0.4, "along a": 1.2, "along b": 4.3}, "hole_density_of_states_mass_mₑ": 1.7, "effective_density_of_valence_states_at_300_K_per_cm3": 5.8e+19, "valence_top_at": "near k = (0, 0.44, 0)", "distance_to_the_next_valence_band_eV": 0.09}, "ground_state": {"method": "r²SCAN+rVV10", "program": "dft", "energy_above_hull_meV_per_atom": 15, "magnetic_order": "none"}, "run_times": {"this_property": ["r²SCAN+rVV10 single point with band energies, 6 runs (14 atoms, 32 k-points): from 16 s to 32 s (both of those: bands at 320 k-points) on 16 vCPUs (AMD EPYC), summing to 2.2 min.", "r²SCAN+rVV10 single point with band energies (14 atoms, 32 k-points, bands at 1 k-point): 13 s on 4 vCPUs (AMD EPYC).", "BoltzTraP2, band interpolation and Boltzmann transport (14 atoms, 5 bands, 657 irreducible k-points): 12 s on 4 vCPUs (Intel Xeon).", "Together these used 37 vCPU-minutes."]}}